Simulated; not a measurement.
{"formula": "CsKSnSe2S", "space_group": "C2/m", "property": "relaxed structure and formation energy", "method": {"name": "r²SCAN+rVV10", "program": "dft"}, "notes": ["The values with spin–orbit coupling rest on a further run, with no atom moved. All the others leave it out.", "The hull is built from a list of measured and predicted phases of these elements, in the same method. Most of those were relaxed by a learned potential and then loosely by DFT, which in a few left the potential's cell as it was.", "A label such as Se1 counts that element's sites, in the structure's order.", "Our list of phases has no other structure of this formula, so none was compared.", "The gap in r²SCAN+rVV10 is typically 20 to 30% too narrow, by our tests."], "structure": {"cell": {"a": 14.416, "b": 7.131, "c": 10.403, "beta": 128.48}, "sites": [["Cs", "4i", 0.201, 0, 0.8283], ["K", "4i", 0.4164, 0, 0.642], ["Sn", "4i", 0.1278, 0, 0.1962], ["Se", "4i", 0.1221, 0, 0.4277], ["Se", "4i", 0.3231, 0, 0.2588], ["S", "4g", 0, 0.2548, 0]], "relaxed_in": "r²SCAN+rVV10", "before_relaxation": {"source": "a calculated one from the Open Quantum Materials Database", "space_group": "P-1", "cell": {"a": 7.291, "b": 8.173, "c": 8.832, "alpha": 77.78, "beta": 72.06, "gamma": 65.51}, "sites": [["Cs", "2i", 0.1741, 0.4357, 0.1839], ["K", "2i", 0.4019, 0.801, 0.3742], ["Sn", "2i", 0.1381, 0.9377, 0.8113], ["Se", "2i", 0.1434, 0.1727, 0.5796], ["Se", "2i", 0.3296, 0.6138, 0.7578], ["S", "2i", 0.2283, 0.011, 0.0345]]}}, "values": {"formation_energy_eV_per_atom": -1.096, "energy_above_hull_meV_per_atom": 4, "cohesive_energy_eV_per_atom": 3.37, "band_gap_eV": 2.27, "gap_is_direct": false, "least_direct_gap_eV": 2.35, "density_g_per_cm3": 3.81, "volume_Å3_per_atom": 34.88, "magnetic_order": "none", "formation_energy_with_spin_orbit_eV_per_atom": -1.094, "band_gap_with_spin_orbit_eV": 2.24, "least_direct_gap_with_spin_orbit_eV": 2.35, "dimensions_of_bonding": 3, "is_polar": false, "nearest_neighbours_Å": {"Sn–Se": 2.46, "Sn–S": 2.49, "K–Se": 3.22, "Cs–Se": 3.57}, "neighbours": {"Cs": "5 Se (1 at 3.57, 2 at 3.64 and 2 at 3.65 Å) and 2 S at 3.90 Å [distorted CsSe₅S₂ pentagonal bipyramid; 2 more S at 4.62 Å]", "K": "5 Se at 3.22 to 3.61 Å and 2 S at 3.58 Å [distorted KSe₅S₂ pentagonal bipyramid]", "Sn": "2 Se at 2.46 Å and 2 S at 2.49 Å [SnSe₂S₂ tetrahedron, angles 94 to 118°]", "Se1": "1 Sn at 2.46 Å, 3 K (1 at 3.35 and 2 at 3.61 Å) and 2 Cs at 3.57 and 3.65 Å", "Se2": "1 Sn at 2.46 Å, 2 K at 3.22 and 3.32 Å and 3 Cs (2 at 3.64 and 1 at 3.65 Å)", "S": "2 Sn at 2.49 Å (86° apart), 2 K at 3.58 Å and 2 Cs at 3.90 Å"}, "shortest_distances_of_other_pairs_Å": {"Sn–Sn": 3.39, "K–Sn": 3.85}, "lowest_mixture_of_other_formulas": [{"formula": "K2SnSe3", "space_group": "Cmce", "share_of_atoms": 0.5, "formation_energy_eV_per_atom": -1.053, "structure_is_by_analogy": true}, {"formula": "Cs2SnSeS2", "space_group": "C2/m", "share_of_atoms": 0.5, "formation_energy_eV_per_atom": -1.148, "structure_is_from": "OQMD"}], "energy_above_that_mixture_meV_per_atom": 4}, "notes_on_the_results": {"notes": ["DFT reaches this structure both by itself and after a learned potential has taken the relaxation's first steps. No distortion of lower symmetry was looked for, except any that an order of spins or orbitals brings, so the crystal may be unstable against one.", "The crystal's relaxation began in space group P-1 with 12 atoms in the primitive cell, and ended within 0.03 Å of the higher symmetry of space group C2/m.", "Through its 2 Se and 2 S, Sn shares an edge with 1 Sn. That count leaves out Cs and K.", "The formation energy is relative to bcc Cs, bcc K, grey Sn, trigonal Se and orthorhombic S₈.", "No moments survive from a start with parallel spins.", "The band gap is indirect, from the zone-boundary point k = (0, 0, 0.5) to Γ. The least direct gap lies at Γ. Here k is in the reciprocal axes of the conventional cell."], "on_the_method": {"known_error": "On compounds with a large volume per atom in our tests, it missed measured formation enthalpies by 0.06 eV per atom and volumes by 1.7% on average. Its competing phases and elements may have used any of our builds. Put on one zero, their energies agreed within 0.13 meV per atom in nine of ten, but about one magnetic run in fifty ended in another state."}}, "run_times": {"relaxation_and_ground_state": ["The learned potential PET-MAD, first guess at the structure, which DFT may not use (12 atoms): 19 s on 4 vCPUs (AMD EPYC).", "r²SCAN+rVV10 single point, 2 runs (12 atoms, 24 k-points, spin-polarised): 7 to 11 s each on 16 vCPUs.", "r²SCAN+rVV10 single point (12 atoms, 18 k-points): 15 s on 4 vCPUs (Intel Xeon).", "r²SCAN+rVV10 relaxation, 5 runs (12 atoms): from 6 s (18 k-points, 2 steps) to 23 s (120 k-points, 2 steps) on 16 vCPUs, summing to 69 s.", "r²SCAN+rVV10 single point with band energies, 2 runs (12 atoms, 36 k-points): 8 s (bands at 14 k-points) and 25 s (bands at 119 k-points) on 16 vCPUs (Intel Xeon).", "r²SCAN+rVV10+SOC single point with band energies (12 atoms, 18 k-points, bands at 12 k-points): 22 s on 16 vCPUs (Intel Xeon).", "Together these used 40 vCPU-minutes."]}}